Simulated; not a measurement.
{"title": "On InF₃(01-12), one In atom takes 2 Me₂amd in exchange for the surface's halide", "sort": "ligand exchange", "process": "A model of a step in thermal atomic layer etching. Materials and reagents are varied systematically, so this pair needn't be a known or workable etch.", "surface": "InF₃(01-12). The reacting atom is one of the top In atoms, chosen for its low coordination. It starts with 6 F as neighbours, of which no F is terminal.", "notation": "Each energy is that of its equation's right side less the left, so it's negative where energy is released. What isn't in square brackets is a gas. Me₂amd is N,N'-dimethylacetamidinate.", "series": [{"series": "On fluorides and fluorinated surfaces, a metal atom takes 2 Me₂amd in exchange for the surface's halide", "what_changes": "the surface", "here": "InF₃(01-12)"}, {"series": "On InF₃(01-12), one In atom takes 2 of an anionic ligand in exchange for the surface's halide", "what_changes": "the ligand", "here": "Me₂amd"}, {"series": "On InF₃(01-12), one In atom takes one Me₂amd after another", "what_changes": "their number", "here": 2}], "method": {"slab": "The slab was cut from the crystal, at r²SCAN+rVV10's lattice, as a stoichiometric and nonpolar one whose ending the learned potential PET-MAD chose. Both its sides were relaxed in r²SCAN+rVV10 before its lowest atoms were held. As it relaxed, the face rebuilt itself, so that its top octahedra share edges in pairs, and none has a terminal F. For this record DFT relaxed all but the 24 held atoms of the slab's 96 (In₂₄F₇₂), in a periodic cell of 11.46 by 11.74 Å at 61° (1.17 nm²) that is 30 Å high.", "dft": "Plane-wave PAW DFT in our DFT code, with a cutoff of 570 eV (around which the plane waves fade out), the Γ point alone, Gaussian smearing of 0.02 eV and a dipole correction. Each gas is one molecule in a box, at the same cutoff. Structures were converged on r²SCAN+rVV10's own forces, to 0.03 eV/Å unless a doubt says otherwise, by our optimiser, in which a learned potential only chooses the next point. Each energy is then a single point with a search for lower electronic states, magnetic ones included. The values in HSE06-D3(BJ), rev-vdW-DF2, RPBE and ωB97M-V are such single points on r²SCAN+rVV10's structures, and not those methods' own minima or saddles. RPBE has no dispersion term, so can put a state that dispersion binds, as it does a large adsorbed molecule, far too high.", "search": "Each changed surface was searched with the potential PET-MAD-S 1.6, learned from r²SCAN without spin, with D3(BJ) added, in 144 to 480 relaxations from random starts, short hot dynamics, ligands placed anew and hops of anions. Only forms in which every ligand is whole and bonded to the reacting atom, and no other metal atom has moved by over 1.6 Å, were counted. Those counts include a deeper search, from new starts and with more moves of anions, for the surface with 2 Me₂amd on its In atom and 2 F fewer and the surface without its In atom and 3 F. The vacancy was also searched without the limit on moves, which found nothing over 0.1 eV below the given form. More starts were then made from these states' forms and their relatives' (with other ligands, or more or fewer, on this slab or a like one), and most were first relaxed and ranked with a second learned potential. Such a start led DFT to the given form of [the surface without its In atom and 3 F]. This record's counts and times leave out that ranking, and the starts that weren't kept. Molecules' shapes and spins were searched with the learned potential OrbMol-v2. DFT relaxed the lowest one or few of each, and its own lowest is given. A lower form may exist.", "crystal": "The bulk crystal is InF₃ in the space group R-3c, relaxed in r²SCAN+rVV10, with a 5×5×5 mesh of k-points."}, "known_errors": ["This sort missed our check against the temperatures at which chlorosilanes and TiCl₄ begin to etch fluoride powders, which tests only an order. Over 17 cases, the energy of an atom's whole removal from one flat face in r²SCAN+rVV10 put 28 of 38 like pairs (74%) in the measured order, where the mark was 75% and chance gives 50%. Those cases rest on seven slabs, and no other ligand or sort of surface was tested.", "A search with twice the effort and another seed led DFT to a form of one of the changed surfaces over 0.1 eV lower in 11 of 46 repeated cases (by up to 1.33 eV). Those repeats were made without any deeper search. On halides, slabs with 1.5 to 2.1 times the atoms changed 12 cases' energies by 0.076 eV on average (2.1% of their mean size), and by at most 0.22. VASP, on the same structures and where it found the same total moments, changed 26 cases' energies by 0.035 eV on average (1.3% of their mean size), and by at most 0.18. A finer k-mesh changed 24 cases' energies by 0.007 eV on average (0.2% of their mean size), and by at most 0.08.", "With two or more ligands on the atom, one search alone can miss a far lower form. ", "Molecules and crystals passed our check of the changes between like cases, against measured or tabulated enthalpies, which include the vibrations that these energies lack. r²SCAN+rVV10's mean errors, with their shares of the enthalpies' mean size, were 0.17 eV (5%) for 19 sublimations of halides, 0.10 eV (9%) for 13 gaseous dimers and adducts, 0.31 eV (33%) for 9 gas reactions that each exchange two to four F for Cl (half of it from InF₃ alone) and 0.33 eV (35%) for 4 reactions that form gaseous acetylacetonates. In the first two groups its values mostly lie above the enthalpies. On r²SCAN+rVV10's structures the four shares were 4, 8, 50 and 52% in HSE06-D3(BJ); 11, 10, 39 and 46% in rev-vdW-DF2; 43, 42, 41 and 53% in RPBE; 4, 5, 35 and 24% in ωB97M-V.", "Energies are electronic ones, extrapolated to no smearing, with no zero-point, thermal or entropy terms and no spin–orbit coupling. They hold for this slab and coverage, and the slab's size wasn't varied for this case.", "These are differences between minima. No barrier was calculated, nor any decomposition of the ligands, and each gas is the one written molecule, though some would condense or form larger ones."], "values": [{"quantity": "energy to take up the last ligand from its acid", "definition": "[the surface with 1 Me₂amd on its In atom and 1 F fewer] + H(Me₂amd) → [the surface with 2 Me₂amd on its In atom and 2 F fewer] + HF", "eV": {"r²SCAN+rVV10": 0.93, "HSE06-D3(BJ)": 0.89, "rev-vdW-DF2": 0.86, "RPBE": 2.06}, "agreement": "The 3 methods with dispersion agree on the sign, and span 0.07 eV, or 8% of r²SCAN+rVV10's value. RPBE, without dispersion, has the same sign as r²SCAN+rVV10."}, {"quantity": "energy for the atom to leave with its ligands", "definition": "[the surface with 2 Me₂amd on its In atom and 2 F fewer] → [the surface without its In atom and 3 F] + InF(Me₂amd)₂", "eV": {"r²SCAN+rVV10": 3.83, "HSE06-D3(BJ)": 3.39, "rev-vdW-DF2": 2.99, "RPBE": -0.01}, "agreement": "The 3 methods with dispersion agree on the sign, and span 0.84 eV, or 22% of r²SCAN+rVV10's value."}, {"quantity": "energy for the atom to leave as its plain halide", "definition": "[the starting surface] → [the surface without its In atom and 3 F] + InF₃", "eV": {"r²SCAN+rVV10": 4.86, "HSE06-D3(BJ)": 4.41, "rev-vdW-DF2": 3.85, "RPBE": 2.49, "ωB97M-V": 4.68}, "agreement": "The 4 methods with dispersion agree on the sign, and span 1.01 eV, or 21% of r²SCAN+rVV10's value. RPBE, without dispersion, has the same sign as r²SCAN+rVV10."}, {"quantity": "energy of the whole removal from this site", "definition": "[the starting surface] + 2 H(Me₂amd) → [the surface without its In atom and 3 F] + InF(Me₂amd)₂ + 2 HF", "eV": {"r²SCAN+rVV10": 4.01, "HSE06-D3(BJ)": 3.49, "rev-vdW-DF2": 3.11, "RPBE": 2.16, "ωB97M-V": 3.84}, "agreement": "The 4 methods with dispersion agree on the sign, and span 0.90 eV, or 22% of r²SCAN+rVV10's value. RPBE, without dispersion, has the same sign as r²SCAN+rVV10."}, {"quantity": "energy of the whole removal from the bulk crystal", "definition": "[one In atom's share of the bulk crystal] + 2 H(Me₂amd) → InF(Me₂amd)₂ + 2 HF", "eV": {"r²SCAN+rVV10": 2.82, "HSE06-D3(BJ)": 2.41, "rev-vdW-DF2": 2.2, "RPBE": 1.61, "ωB97M-V": 2.68}, "agreement": "The 4 methods with dispersion agree on the sign, and span 0.62 eV, or 22% of r²SCAN+rVV10's value. RPBE, without dispersion, has the same sign as r²SCAN+rVV10."}], "notes": ["In the search for the surface with 2 Me₂amd on its In atom and 2 F fewer, the learned potential met a form 1.17 eV below its own lowest, in which a ligand was no longer bonded to the reacting atom, and which DFT didn't calculate. That form was passed over, so the state may be metastable.", "With 2 Me₂amd, 2 of the surface's own F have gone to new sites, and that state's energy includes this, on which the methods can differ much."], "states": {"about": "All of these are r²SCAN+rVV10's, unless a key names another method. An atom's number is its place in the cell, and a bonded neighbour is any atom within about 1.3 times the sum of the covalent radii. A slab's gap and edges are those of the whole thin slab at its k-points, surface states and underside included, so they aren't the material's own. Where a molecule has no bound empty level, its LUMO is a state of its box. The dipole is the whole cell's, and is positive where its positive end is on top. Numbers differ from state to state. Positions are those of the reacting atom, its ligands and their bonded neighbours, or of the atoms around a vacancy, with the vacuum along +z.", "each": [{"state": "the starting surface", "formula": "In₂₄F₇₂", "bonded_neighbours_Å": {"In22": "F41 2.08, F42 2.08, F74 2.09, F86 2.09, F88 2.10, F91 2.13"}, "bonds_that_tie_it_to_the_surface_Å": {"In22": [2.08, 2.08, 2.09, 2.09, 2.1, 2.13]}, "bader_charges_e": {"In22": 2.23}, "gap_eV": {"r²SCAN+rVV10": 4.75, "HSE06-D3(BJ)": 6.19}, "band_edges_from_the_vacuum_eV": {"r²SCAN+rVV10": {"highest_filled": -9.62, "lowest_empty": -4.87}, "HSE06-D3(BJ)": {"highest_filled": -10.73, "lowest_empty": -4.55}}, "dipole_e_Å": -0.01, "positions_Å": "In22 2.01 -0.08 14.93; F41 0.46 1.10 15.64; F42 1.37 0.62 13.08; F74 3.32 1.38 15.64; F86 3.42 -1.03 13.72; F88 0.45 -1.48 14.90; F91 3.22 -1.28 16.20"}, {"state": "the surface with 1 Me₂amd on its In atom and 1 F fewer", "formula": "In₂₄C₄H₉N₂F₇₁", "other_starts_relaxed_by_dft_lie_higher_by_eV": [0.01, 0.41, 0.44], "bonded_neighbours_Å": {"In22": "F85 2.07, F42 2.09, F41 2.09, F87 2.13, F74 2.15, N100 2.15"}, "bonds_that_tie_it_to_the_surface_Å": {"In22": [2.07, 2.09, 2.09, 2.13, 2.15]}, "ligands'_bonds_to_metal_atoms_Å": ["Me₂amd: N96–In24 2.14, N100–In22 2.15"], "rise_from_its_starting_place_Å": 0.08, "bader_charges_e": {"In22": 2.15, "N96": -1.29, "N100": -1.28, "sum over the ligands": -0.43}, "gap_eV": {"r²SCAN+rVV10": 1.87, "HSE06-D3(BJ)": 2.79}, "dipole_e_Å": 0.72}, {"state": "the surface with 2 Me₂amd on its In atom and 2 F fewer", "formula": "In₂₄C₈H₁₈N₄F₇₀", "other_starts_relaxed_by_dft_lie_higher_by_eV": [0.05, 0.15, 0.17, 0.21], "bonded_neighbours_Å": {"In22": "F89 2.11, F41 2.13, F87 2.14, F42 2.18, N114 2.16, N95 2.21"}, "bonds_that_tie_it_to_the_surface_Å": {"In22": [2.11, 2.13, 2.14, 2.18]}, "ligands'_bonds_to_metal_atoms_Å": ["Me₂amd: N95–In22 2.21, N99–In23 2.11", "Me₂amd: N110–In21 2.11, N114–In22 2.16"], "rise_from_its_starting_place_Å": 0.31, "bader_charges_e": {"In22": 2.05, "N95": -1.29, "N99": -1.29, "N110": -1.31, "N114": -1.29, "sum over the ligands": -0.83}, "gap_eV": {"r²SCAN+rVV10": 1.0, "HSE06-D3(BJ)": 1.89}, "band_edges_from_the_vacuum_eV": {"r²SCAN+rVV10": {"highest_filled": -5.22, "lowest_empty": -4.22}, "HSE06-D3(BJ)": {"highest_filled": -5.8, "lowest_empty": -3.91}}, "dipole_e_Å": 0.33, "positions_Å": "In21 -1.06 2.15 15.00; In22 1.41 -0.41 15.25; In23 -1.26 -2.44 14.93; F41 -0.65 -0.01 14.89; F42 1.48 0.39 13.22; F87 0.72 -2.19 14.29; F89 3.44 -0.75 14.77; N95 1.35 -1.69 17.04; C96 2.62 -1.77 17.76; C97 0.29 -2.25 17.60; C98 0.45 -2.92 18.94; N99 -0.91 -2.26 17.00; C100 -2.11 -2.57 17.79; H101 2.57 -1.28 18.74; H102 2.93 -2.81 17.91; H103 3.39 -1.27 17.19; H104 -0.47 -3.38 19.29; H105 1.20 -3.71 18.82; H106 0.82 -2.23 19.70; H107 -2.09 -2.03 18.74; H108 -2.24 -3.64 17.96; H109 -2.98 -2.23 17.23; N110 -0.45 2.07 17.02; C111 -1.39 2.61 18.00; C112 0.81 1.85 17.36; C113 1.23 2.16 18.76; N114 1.68 1.35 16.48; C115 3.11 1.56 16.76; H116 -1.60 1.89 18.80; H117 -1.01 3.54 18.44; H118 -2.33 2.84 17.51; H119 1.17 3.24 18.93; H120 2.23 1.82 18.98; H121 0.54 1.67 19.46; H122 3.67 1.30 15.87; H123 3.29 2.61 16.99; H124 3.49 0.95 17.58"}, {"state": "H(Me₂amd)", "formula": "C₄H₁₀N₂", "other_starts_relaxed_by_dft_lie_higher_by_eV": [0.05], "bonded_neighbours_Å": {"H1": "N2 1.00"}, "bader_charges_e": {"H1": 0.39, "N6": -1.24}}, {"state": "HF", "formula": "HF", "bonded_neighbours_Å": {"H1": "F2 0.92"}, "bader_charges_e": {"H1": 0.72, "F2": -0.72}}, {"state": "the surface without its In atom and 3 F", "formula": "In₂₃F₆₉", "other_starts_relaxed_by_dft_lie_higher_by_eV": [0.22, 0.49, 0.71, 0.75], "bonded_neighbours_Å": {"F41": "In21 2.05, In8 2.10", "In21": "F40 1.93, F34 2.05, F41 2.05, F81 2.09, F69 2.09", "F40": "In21 1.93", "F84": "In9 2.07, In23 2.17", "F72": "In20 2.10, In17 2.14", "In23": "F59 2.07, F75 2.09, F68 2.10, F87 2.10, F74 2.15, F84 2.17", "F87": "In23 2.10, In9 2.14", "In9": "F84 2.07, F77 2.09, F82 2.10, F88 2.10, F43 2.10, F87 2.14"}, "gap_eV": {"r²SCAN+rVV10": 3.93, "HSE06-D3(BJ)": 5.39}, "dipole_e_Å": -0.36, "positions_Å": "In9 -5.19 -0.58 14.92; In21 -0.12 1.24 14.42; In23 -7.16 -3.26 14.96; F40 -0.06 1.31 16.34; F41 1.30 0.51 13.12; F72 3.00 3.24 15.85; F84 -6.94 -1.30 14.07; F87 -6.02 -2.05 16.24"}, {"state": "InF(Me₂amd)₂", "formula": "InC₈H₁₈N₄F", "bonded_neighbours_Å": {"In1": "F2 1.97, N3 2.19, N18 2.19, N7 2.23, N22 2.23, C5 2.64, C20 2.64"}, "bader_charges_e": {"In1": 1.87, "F2": -0.76, "N3": -1.31, "N7": -1.31, "N18": -1.31, "N22": -1.31}, "homo_lumo_gap_eV": {"r²SCAN+rVV10": 4.34, "HSE06-D3(BJ)": 4.86}, "positions_Å": "In1 7.96 10.55 9.42; F2 6.37 10.93 8.31; N3 7.73 10.97 11.56; C4 7.29 10.42 12.81; C5 8.22 12.20 11.45; C6 8.32 13.11 12.63; N7 8.59 12.53 10.23; C8 9.09 13.83 9.87; H9 8.10 10.37 13.56; H10 6.46 10.98 13.26; H11 6.94 9.40 12.64; H12 7.32 13.29 13.06; H13 8.76 14.07 12.38; H14 8.92 12.64 13.42; H15 9.27 13.86 8.79; H16 8.38 14.63 10.10; H17 10.05 14.07 10.36; N18 9.70 9.76 8.34; C19 10.88 10.13 7.61; C20 9.36 8.49 8.55; C21 10.17 7.36 8.01; N22 8.26 8.34 9.27; C23 7.67 7.06 9.55; H24 11.80 9.76 8.09; H25 10.88 9.78 6.58; H26 10.95 11.22 7.58; H27 10.19 7.40 6.92; H28 9.79 6.39 8.31; H29 11.21 7.45 8.35; H30 6.74 7.21 10.10; H31 7.42 6.49 8.65; H32 8.31 6.42 10.18"}, {"state": "InF₃", "formula": "InF₃", "bonded_neighbours_Å": {"In1": "F4 1.92, F3 1.92, F2 1.92"}, "bader_charges_e": {"In1": 2.05, "F4": -0.68}}]}, "run_times": ["r²SCAN+rVV10 relaxation in our DFT code, with the learned potential PET-MAD choosing the steps, 20 runs (92 to 124 atoms): 27 to 191 s each on 16 vCPUs (AMD EPYC, AMD EPYC 9755, Intel Xeon).", "r²SCAN+rVV10 single point in our DFT code, with a search for lower electronic states, 20 runs (92 to 124 atoms): 34 to 227 s each on 16 vCPUs (AMD EPYC, AMD EPYC 9755, Intel Xeon, Intel Xeon 6975P-C).", "search for low forms with the learned potential PET-MAD and D3(BJ), 7 runs (92 to 124 atoms): 1,569 to 4,080 s each on 16 vCPUs (AMD EPYC).", "search for low forms with the learned potential PET-MAD and D3(BJ) (96 atoms): 1,426 s on 32 vCPUs (AMD EPYC).", "rev-vdW-DF2 single point in our DFT code, with a search for lower electronic states, 5 runs (92 to 124 atoms): 29 to 144 s each on 16 vCPUs (AMD EPYC, AMD EPYC 9755, Intel Xeon).", "RPBE single point in our DFT code, with a search for lower electronic states, 5 runs (92 to 124 atoms): 19 to 54 s each on 16 vCPUs (AMD EPYC, AMD EPYC 9755, Intel Xeon).", "HSE06-D3(BJ) single point in our DFT code, with a search for lower electronic states, 2 runs (92 to 96 atoms): 15 s each on one H200.", "ωB97M-V single point in our DFT code, with a search for lower electronic states, 2 runs (92 to 96 atoms): 20 to 52 s each on one H200.", "HSE06-D3(BJ) single point in our DFT code, with a search for lower electronic states (110 atoms): 302 s on 16 vCPUs (Intel Xeon).", "ωB97M-V single point in our DFT code, with a search for lower electronic states (110 atoms): 1,685 s on 16 vCPUs (Intel Xeon).", "HSE06-D3(BJ) single point in our DFT code, with a search for lower electronic states, 2 runs (92 to 124 atoms): 12 to 15 s each on one H100.", "search for a molecule's low forms with the learned potential OrbMol-v2, 4 runs (2 to 32 atoms): 16 to 184 s each on 8 vCPUs (AMD EPYC).", "r²SCAN+rVV10 relaxation of a molecule in our DFT code, with the learned potential OrbMol-v2 choosing the steps, 5 runs (2 to 32 atoms): 12 to 129 s each on 16 vCPUs (AMD EPYC).", "r²SCAN+rVV10 single point of a molecule in our DFT code, with a search for lower electronic states, 4 runs (2 to 16 atoms): 32 to 47 s each on 8 vCPUs (AMD EPYC).", "rev-vdW-DF2 single point of a molecule in our DFT code, with a search for lower electronic states, 3 runs (2 to 16 atoms): 18 to 47 s each on 8 vCPUs (AMD EPYC).", "RPBE single point of a molecule in our DFT code, with a search for lower electronic states, 3 runs (2 to 16 atoms): 9 to 29 s each on 8 vCPUs (AMD EPYC).", "HSE06-D3(BJ) single point of a molecule in our DFT code, with a search for lower electronic states, 2 runs (16 to 32 atoms): 27 to 102 s each on 16 vCPUs (AMD EPYC).", "ωB97M-V single point of a molecule in our DFT code, with a search for lower electronic states (16 atoms): 129 s on 16 vCPUs (AMD EPYC).", "HSE06-D3(BJ) single point of a molecule in our DFT code, with a search for lower electronic states, 2 runs (2 to 4 atoms): 19 to 23 s each on 8 vCPUs (AMD EPYC).", "ωB97M-V single point of a molecule in our DFT code, with a search for lower electronic states, 2 runs (2 to 4 atoms): 58 to 66 s each on 8 vCPUs (AMD EPYC).", "ωB97M-V single point in our DFT code, with a search for lower electronic states (92 atoms): 25 s on one H100.", "r²SCAN+rVV10 single point of a molecule in our DFT code, with a search for lower electronic states (32 atoms): 182 s on 16 vCPUs (Intel Xeon).", "rev-vdW-DF2 single point of a molecule in our DFT code, with a search for lower electronic states (32 atoms): 57 s on 16 vCPUs (Intel Xeon).", "RPBE single point of a molecule in our DFT code, with a search for lower electronic states (32 atoms): 46 s on 16 vCPUs (AMD EPYC 9755).", "a run of our DFT code that needed more memory (32 atoms): 327 s on 16 vCPUs (Intel Xeon).", "ωB97M-V single point of a molecule in our DFT code, with a search for lower electronic states (32 atoms): 331 s on 32 vCPUs (AMD EPYC 9755).", "r²SCAN+rVV10 single point of the bulk crystal in our DFT code, with a search for lower electronic states (8 atoms): 4 s on 16 vCPUs (AMD EPYC).", "rev-vdW-DF2 single point of the bulk crystal in our DFT code, with a search for lower electronic states (8 atoms): 5 s on 16 vCPUs (AMD EPYC).", "RPBE single point of the bulk crystal in our DFT code, with a search for lower electronic states (8 atoms): 4 s on 16 vCPUs (AMD EPYC).", "HSE06-D3(BJ) single point of the bulk crystal in our DFT code, with a search for lower electronic states (8 atoms): 83 s on 16 vCPUs (AMD EPYC).", "ωB97M-V single point of the bulk crystal in our DFT code, with a search for lower electronic states (8 atoms): 22 s on one H200."]}